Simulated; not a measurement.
{"property": "core-level binding energies and their shifts (XPS)", "surface": "Si(100)-(2×1), with one OH and one H on each dimer, and every OH on the same side of the row", "species": "Hf(NEt2)4 (tetrakis(diethylamido)hafnium), after a reaction on the surface. It has become C16H41HfN4 (with H from the slab, bonded to the surface's O). Within the slab 1 O–H bond opened.", "structure_from": "r²SCAN+rVV10 in our DFT code relaxed it, after a search with a learned potential. That search was for the whole adsorbate and met this product on the way, so other products may lie lower, and the barrier to it wasn't calculated. In that functional it lies at -2.05 eV from the clean slab and the free adsorbate.", "series": ["Core levels of the products of the adsorption of compounds of Hf on Si(100)-(2×1), with one OH and one H on each dimer, and every OH on the same side of the row, changing the ligands", "Core levels of the products of the adsorption of Hf(NEt2)4 on Si(100), changing how the surface is ended"], "slab": "The slab was cut from the bulk crystal, with 7 atomic layers and an H-capped back. The lowest 2 layers and their H are held. The best arrangements from annealing with the learned potential PET-MAD-S were at most 0.01 eV lower in DFT. Its pattern was then repeated in a wider cell. Here its cell has 112 Si, 88 H, 8 O, Hf, 16 C and 4 N in all, on 2.36 nm², which makes 0.42 of the added species per nm². The clean face is metastable, as a rearranged form of a slab of 84 atoms lies about 0.8 eV lower in r²SCAN+rVV10.", "definition": "A binding energy is the energy that takes one electron out of that atom's core shell, with the other electrons relaxed and the nuclei held, as in the main line of an X-ray photoelectron spectrum (XPS). It counts from the clean face's vacuum level, with the substrate's own lines held where they are on the clean face, as spectra are aligned in practice. A measured spectrum counts from the sample's Fermi level, and so lies several eV lower, so it's the distances between the lines here, the substrate's included, that compare with one. A shift is this line less the other, so that a positive one is a higher binding energy. Its initial-state part is the change in the depth of the shell's Kohn–Sham level without a hole, and its final-state part is the rest, which is negative where the hole is better screened. Satellites, multiplets and vibrations are left out.", "method": "Plane-wave PAW DFT in VASP 6.6.1, in r²SCAN, HSE06 and PBEsol, all on that one structure, with a cutoff of 450 eV, real-space projectors, Gaussian smearing of 0.05 eV, a shifted 2×2 mesh, and the Coulomb kernel cut off across the vacuum. The PAW files are Si_GW, H, O, Hf_sv_GW, C and N_GW. Each energy is the difference of two self-consistent total energies, with and without the hole (ΔSCF). The hole is spherical and has no spin, and the rest of the core is frozen. The runs have no spin. The electron leaves the slab. Our own classical correction turns the thin slab, with a hole in every cell, into a thick solid with one hole. It treats the hole as a charge in a layered dielectric (after Komsa and Pasquarello, Phys. Rev. Lett. 110, 095505, 2013), whose permittivity is the slab's own answer to a field in r²SCAN. With a hole the bands' fillings are held, with few or no empty bands, so VASP's warnings of too few bands and of their order are expected. The energy is minimised until a step gains under 3 meV, or for at most 16 steps (twice, if those still gain over 30), in PBEsol from the ground state's orbitals, and then in each other functional from the last one's. That aims at the state which grows out of the ground state, though where the hole pulls an empty level down, electrons can drift into it. HSE06 took one point of that mesh, plus r²SCAN's change from there to the whole mesh. Charges are Bader's, from critic2, and count the hole's own. They're only a rough guide to a shift, since a hole makes its atom's basin swell, and the border between two atoms of one element moves easily. So a species' gain of Bader electrons overstates what the hole draws from the slab, most of all where its atom is bonded to the surface. A bond here is a distance within about 0.4 Å of the sum of two covalent radii.", "scale": "The calculation gives only differences, so each functional is made to match one measured line of each element, which no shift depends on: Hf 4f7/2 at 14.2 eV from the Fermi level in hafnium (as given by the X-Ray Data Booklet), with HSE06 made to match r²SCAN on HfCl4 gas instead; N 1s at 405.52 eV in NH3 gas (as given by Jana and Herbert, 2023); C 1s at 290.84 eV in CH4 gas (as given by Wang and Chong, 2025); O 1s at 539.9 eV in H2O gas (as given by Ozaki et al., 2016); Si 2p3/2 at 107.1 eV in SiH4 gas (our estimate from the 107.3 eV that Ozaki et al., 2016 give for Si 2p, which we take for the doublet's centre). ", "known_errors": "Our lab check was on bare and ended faces of Si, Ge, diamond and SiC, small organic molecules on Si and Ge, and bare III–V faces. r²SCAN missed 31 measured shifts between two lines of one element in one sample by 0.12 eV on average, or 25% of their mean size (HSE06 by 0.12 eV and PBEsol by 0.14 eV), and by 0.6 at most, and had the right sign in 24 of the 25 of 0.2 eV or more. It missed 6 distances between lines of unlike elements by 0.17 eV on average, or 0.06% (HSE06 by 0.16 eV and PBEsol by 0.24 eV), and by 0.3 at most. In a change of those from one species or surface to another it missed by 0.23 eV, or 25% of the changes' mean size. That met our own marks. It had no case like this one, with such a species on this sort of substrate, so these values' errors may be larger. A transition metal's own line in a compound is less sure: r²SCAN missed 6 measured shifts of Ti, Cr, Fe and Co between gases by 0.45 eV on average, or 18% (HSE06 by 0.30 eV). The scale of Hf is set in a metallic crystal, and carries over to other materials less well. On such scales r²SCAN's binding energies of gases were off from measurements by -0.1 to +0.1 eV for Sn, -1.2 to -0.3 eV for Ti, -1.1 to -0.3 eV for Cr, +0.3 to +0.4 eV for Fe and +0.2 to +0.9 eV for Co (at most 0.3%), and no other element was tested. A distance between such a line and another element's has that error too, and shifts between like compounds should be surer. On the molecules by which we chose the PAW files, r²SCAN's shifts differed on average from those of all-electron PySCF, whose whole core relaxes, by 0.04 eV for Hf (2%; 3 molecules; 0.25 eV in the final-state part alone), 0.04 eV for N (1%; 8 molecules; 0.02 eV in the final-state part alone), 0.05 eV for C (1%; 10 molecules; 0.03 eV in the final-state part alone), 0.03 eV for O (2%; 8 molecules; 0.05 eV in the final-state part alone) and 0.18 eV for Si (7%; 6 molecules; 0.11 eV in the final-state part alone). In tests on a few insulators and semiconductors, a line moved by 0.03 eV on average and 0.16 at most with the holes twice as far apart, at the same coverage (21 holes, in PBEsol); by 0.03 eV on average and 0.10 at most with a thicker slab (9 holes, in PBEsol); by 0.01 eV on average and 0.08 at most with a finer k-mesh (15 holes, in PBEsol); by 0.03 eV on average and 0.13 at most with a cutoff of 600 eV and exact projectors (9 holes, in r²SCAN). No shift of a surface species from a free molecule was checked against measurements, and such a one also has the error of the face's vacuum level. The lines are for this coverage, and include the field of the species in the other cells. In three PBEsol tests outside metals, a quarter of the coverage moved a line by 0.14 to 0.37 eV, or 14 to 27% of the species' change to the vacuum level. A line also depends on its structure: bonds 0.02 Å shorter moved one molecule's Hf 4f by 0.22 eV.", "substrate": {"about": "Its own lines are of a hole on one atom near the clean slab's middle, which is only 6 Å under its outermost atoms, moved by their initial-state shifts to the mean of that element's atoms there.", "binding_energy_eV": {"Si 2p3/2": {"r²SCAN": 103.57, "HSE06": 103.68, "PBEsol": 103.71}}, "standard_deviation_of_those_atoms'_levels_in_r²SCAN_eV": {"Si": 0.15}, "electronic_permittivity_in_the_slab's_middle_in_r²SCAN": 11.4, "change_of_the_vacuum_level_from_the_clean_face's_in_r²SCAN_eV": -0.33}, "lines": [{"line": "Hf 4f7/2", "atom": "Hf1", "which_is": "Hf in C16H41HfN4, bonded to 4 N, and to O of the surface", "atoms_like_it_with_itself": 1, "bond_lengths_ang": {"N": [2.03, 2.09, 2.12, 2.43], "surface O": [2.08]}, "height_over_the_clean_face's_outermost_heavy_atom_ang": 2.2, "binding_energy_eV": {"r²SCAN": 20.17, "HSE06": 20.17, "PBEsol": 19.83}, "shifts": [{"from": "free Hf(NEt2)4's Hf bonded to 4 N", "eV": {"r²SCAN": 0.12, "HSE06": 0.13, "PBEsol": 0.06}, "initial-state_part_in_r²SCAN_eV": 1.1, "final-state_part_in_r²SCAN_eV": -0.98}], "in_r²SCAN": {"bader_charge_without_and_with_the_hole_e": [2.42, 2.41], "species'_gain_of_bader_electrons_with_the_hole": 0.23, "correction_for_the_hole's_images_already_included_eV": 1.86}}, {"line": "N 1s", "atom": "N2", "which_is": "N in C16H41HfN4, bonded to H, 2 C and Hf", "atoms_like_it_with_itself": 1, "bond_lengths_ang": {"H": [1.02], "C": [1.49, 1.49], "Hf": [2.43]}, "height_over_the_clean_face's_outermost_heavy_atom_ang": 1.7, "binding_energy_eV": {"r²SCAN": 404.12, "HSE06": 404.22, "PBEsol": 404.15}, "shifts": [{"from": "free Hf(NEt2)4's N bonded to 2 C and Hf", "eV": {"r²SCAN": 1.58, "HSE06": 1.6, "PBEsol": 1.42}, "initial-state_part_in_r²SCAN_eV": 2.14, "final-state_part_in_r²SCAN_eV": -0.56}], "in_r²SCAN": {"bader_charge_without_and_with_the_hole_e": [-1.15, -1.21], "species'_gain_of_bader_electrons_with_the_hole": 0.1, "correction_for_the_hole's_images_already_included_eV": 1.78}}, {"line": "C 1s", "atom": "C3", "which_is": "C in C16H41HfN4, bonded to 2 H, N and C", "atoms_like_it_with_itself": 8, "bond_lengths_ang": {"H": [1.09, 1.1], "N": [1.47], "C": [1.53]}, "height_over_the_clean_face's_outermost_heavy_atom_ang": 2.6, "binding_energy_eV": {"r²SCAN": 289.97, "HSE06": 290.01, "PBEsol": 289.98}, "shifts": [{"from": "free Hf(NEt2)4's C bonded to 2 H, N and C (the mean of 8 such atoms, at 290.67 eV in r²SCAN, which lie from 290.57 to 290.90)", "eV": {"r²SCAN": -0.69, "HSE06": -0.7, "PBEsol": -0.71}, "initial-state_part_in_r²SCAN_eV": 0.29, "final-state_part_in_r²SCAN_eV": -0.98}], "in_r²SCAN": {"bader_charge_without_and_with_the_hole_e": [0.4, -0.73], "species'_gain_of_bader_electrons_with_the_hole": 0.11, "range_of_the_like_atoms'_initial-state_shifts_from_this_one_eV": [-0.12, 0.34], "correction_for_the_hole's_images_already_included_eV": 1.83}}, {"line": "N 1s", "atom": "N4", "which_is": "N in C16H41HfN4, bonded to 2 C and Hf", "atoms_like_it_with_itself": 3, "bond_lengths_ang": {"C": [1.46, 1.47], "Hf": [2.03]}, "height_over_the_clean_face's_outermost_heavy_atom_ang": 2.8, "binding_energy_eV": {"r²SCAN": 402.05, "HSE06": 402.09, "PBEsol": 402.22}, "shifts": [{"from": "free Hf(NEt2)4's N bonded to 2 C and Hf", "eV": {"r²SCAN": -0.49, "HSE06": -0.53, "PBEsol": -0.52}, "initial-state_part_in_r²SCAN_eV": 0.51, "final-state_part_in_r²SCAN_eV": -1.0}], "in_r²SCAN": {"bader_charge_without_and_with_the_hole_e": [-1.28, -1.2], "species'_gain_of_bader_electrons_with_the_hole": 0.12, "range_of_the_like_atoms'_initial-state_shifts_from_this_one_eV": [-0.12, 0.13], "correction_for_the_hole's_images_already_included_eV": 1.89}}, {"line": "C 1s", "atom": "C5", "which_is": "C in C16H41HfN4, bonded to 3 H and C", "atoms_like_it_with_itself": 8, "bond_lengths_ang": {"H": [1.09, 1.09, 1.09], "C": [1.53]}, "height_over_the_clean_face's_outermost_heavy_atom_ang": 5.2, "binding_energy_eV": {"r²SCAN": 289.56, "HSE06": 289.58, "PBEsol": 289.58}, "shifts": [{"from": "free Hf(NEt2)4's C bonded to 3 H and C", "eV": {"r²SCAN": -0.42, "HSE06": -0.42, "PBEsol": -0.4}, "initial-state_part_in_r²SCAN_eV": 0.35, "final-state_part_in_r²SCAN_eV": -0.77}], "in_r²SCAN": {"bader_charge_without_and_with_the_hole_e": [0.06, -1.07], "species'_gain_of_bader_electrons_with_the_hole": 0.1, "range_of_the_like_atoms'_initial-state_shifts_from_this_one_eV": [-0.31, 0.22], "correction_for_the_hole's_images_already_included_eV": 2.09}}, {"line": "O 1s", "atom": "O6", "which_is": "surface O bonded to Si, and to Hf of the species", "atoms_like_it_with_itself": 1, "bond_lengths_ang": {"Si": [1.62], "species Hf": [2.08]}, "height_over_the_clean_face's_outermost_heavy_atom_ang": 0.2, "binding_energy_eV": {"r²SCAN": 534.59, "HSE06": 534.55, "PBEsol": 534.69}, "in_r²SCAN": {"bader_charge_without_and_with_the_hole_e": [-1.52, -0.9], "correction_for_the_hole's_images_already_included_eV": 1.62}}], "agreement_of_the_functionals": {"shifts_whose_sign_they_agree_on": 4, "shifts_whose_sign_they_disagree_on": 0, "other_shifts_within_0.1_eV_of_zero_in_one_or_more": 1, "their_mean_span": "0.06 eV, or 10% of the shifts' mean size"}, "clean_face's_top_atoms'_binding_energies_in_r²SCAN_eV": ["O bonded to H and Si, 0.0 Å deep: 536.60"], "structure": {"about": "In Å, with z along the outward normal. The atoms with lines are numbered, and the rest of the species and the slab's nearest atoms follow.", "cell_ang": [[15.375, 0.0, 0.0], [0.0, 15.375, 0.0], [0.0, 0.0, 28.0]], "atoms": ["Hf1 0.00 0.00 0.00", "N2 2.36 0.40 -0.45", "C3 -3.05 1.22 0.35", "N4 -0.48 -1.86 0.65", "C5 1.06 3.04 3.01", "O6 0.37 -0.38 -2.01", "H 2.35 -0.26 -1.23", "C 1.43 1.63 2.55", "N 0.40 0.90 1.84", "C -0.81 0.78 2.67", "C -0.60 0.26 4.09", "H 0.78 3.68 2.16", "H 0.22 3.04 3.71", "H 1.91 3.51 3.51", "H 2.30 1.72 1.90", "H 1.77 1.06 3.43", "H -1.34 1.74 2.73", "H -1.51 0.10 2.16", "H -0.01 -0.65 4.10", "H -0.10 0.99 4.72", "H -1.57 0.04 4.54", "C -4.24 1.78 -0.41", "N -1.82 1.00 -0.43", "C -1.31 2.23 -1.07", "C -1.33 3.48 -0.20", "H -5.09 1.88 0.27", "H -4.53 1.14 -1.24", "H -4.04 2.77 -0.82", "H -2.85 1.89 1.20", "H -3.32 0.26 0.78", "H -1.83 2.42 -2.02", "H -0.27 2.05 -1.39", "H -0.86 3.28 0.76", "H -2.34 3.84 -0.02", "H -0.78 4.29 -0.70", "C 2.53 2.93 -0.25", "C 2.68 1.70 -1.12", "C 3.41 -0.12 0.47", "C 3.57 -1.61 0.26", "H 1.53 3.01 0.17", "H 3.26 2.95 0.56", "H 2.72 3.81 -0.87", "H 3.69 1.63 -1.52", "H 2.00 1.77 -1.97", "H 3.12 0.09 1.50", "H 4.35 0.40 0.27", "H 4.06 -1.81 -0.69", "H 4.18 -2.05 1.06", "H 2.60 -2.11 0.27", "C 1.07 -2.48 2.53", "C -0.34 -2.52 1.95", "C -1.37 -2.63 -0.23", "C -2.79 -2.75 0.30", "H 1.74 -3.10 1.94", "H 1.07 -2.86 3.55", "H 1.46 -1.46 2.54", "H -0.63 -3.57 1.84", "H -1.05 -2.10 2.68", "H -0.95 -3.63 -0.39", "H -1.40 -2.15 -1.22", "H -3.40 -3.36 -0.37", "H -3.26 -1.77 0.37", "H -2.81 -3.22 1.29", "Si 0.59 -0.86 -3.54", "H -2.53 0.09 -1.57", "H -3.16 -3.90 -2.41", "H -3.22 4.03 -2.34", "O -3.21 -0.47 -2.11", "H 0.72 3.94 -2.35", "O 4.90 -0.21 -2.24", "H 4.58 3.92 -2.34", "H 8.80 -0.20 -1.64", "H 0.68 -3.88 -2.32", "H 4.58 -3.78 -2.34", "H 5.85 -0.12 -2.03", "Si -3.17 4.47 -3.76", "O 8.06 -0.20 -2.25", "Si 4.62 -0.84 -3.76", "Si -3.14 -0.90 -3.68", "Si -1.24 3.80 -4.93", "Si -3.15 -3.31 -3.78", "Si -1.24 -0.25 -4.92", "Si 0.68 -3.29 -3.70", "Si 0.70 4.44 -3.75", "Si 4.55 -3.27 -3.74", "Si 4.55 4.43 -3.74", "Si 2.58 -0.22 -4.78"]}, "run_times": ["the ground state of a slab in VASP, in PBEsol and then r²SCAN, with its answer to a field (229 atoms): 2,562 s on 32 vCPUs (AMD EPYC).", "the ground state of a slab in VASP, in PBEsol and then r²SCAN and then HSE06 (229 atoms): 6,055 s on 32 vCPUs (AMD EPYC).", "a core hole of a slab in VASP, in PBEsol and then r²SCAN, 6 runs (229 atoms): 705 to 1,027 s each on 32 vCPUs (AMD EPYC, Intel Xeon).", "a core hole of a slab in VASP, in PBEsol and then r²SCAN and then HSE06, 6 runs (229 atoms): 1,871 to 3,736 s each on 32 vCPUs (AMD EPYC, Intel Xeon)."]}